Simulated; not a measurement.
{"material": "amorphous SiO₂/largely crystalline HfO₂ with an oxide layer of 50% Ba and 50% Th", "family": "dipole layers between amorphous silica and largely crystalline hafnia", "design": {"dopant": "Ba", "codopant": "Th", "share": 50}, "added_cations_1e14_per_cm2": {"Ba": 3.63, "Th": 3.63}, "method": "Learned potentials made this structure. NEP89 quenched the two films, and PET-MAD relaxed them, and then, with every mass set to 25 u, melted the middle of the stack at 5000 K, held it at 3200 K for 4.5 ps, cooled it to 1400 K in 9 ps and then to 100 K, and relaxed it. r²SCAN at 500 eV (PAW, Γ point, dipole correction) then relaxed it for up to 12 steps, towards 0.12 eV/Å. Atoms tagged 0 stayed where the potentials put them, and those tagged 2 moved as one body. The undoped stacks' and crystalline oxides' values were calculated beforehand in the DFT code, with the same PAW files. A threshold shift is the vacuum step of a blank, which is the same stack with a layer of HfO₂, less this stack's.", "check_against_measurements": "This method missed its check: for six elements, differences between mean shifts were 0.32 V off, where 0.25 was allowed and predicting no change gives 0.44. That supports a large change's direction, and not its size. The other quantities are unchecked. No measured shift was compared for Ba. No measured shift was compared for Th.", "limits": "There is no silicon channel, gate metal or fixed charge, and the layer was put at the interface by hand. The potentials have no explicit long-range electrostatics. PET-MAD's energies favour large dipoles more than r²SCAN's do, so it probably exaggerates differences between layers. The slab's free faces can set its gap. The melt's height is fixed by an assumed volume for each oxide, which the added thickness mostly repeats.", "note": "This is one small glass. Its step scatters from glass to glass by 0.6 to 1.2 V, depending on the layer, so only the mean of many is a prediction. A state's shares are as the DFT code divides it among the atoms, and another division would give other shares.", "zero_of_the_shifts": "The blank only adds HfO₂ to HfO₂, which should shift nothing, yet its vacuum step lies 0.26 ± 0.05 V from that of the stack with no layer, for an unknown cause. So the zero of these shifts is unsure by about that much, and those from the blank were mostly more negative than the measured ones.", "threshold_shift_of_all_cells_V": {"mean": -1.018, "standard_error": 0.074, "cells": 128, "mean_from_the_stack_with_no_layer": -0.753}, "r2SCAN": {"vacuum_step_hafnia_less_silica_eV": -2.021, "slab_gap_eV": 3.974, "highest_filled_state_shares": {"O": 0.93, "Si": 0.05, "Hf": 0.0, "Ba": 0.02, "Th": 0.0}, "lowest_empty_state_shares": {"O": 0.39, "Si": 0.0, "Hf": 0.61, "Ba": 0.0, "Th": 0.0}, "threshold_shift_V": 0.497, "largest_force_left_eV_per_angstrom": 0.116, "dopants": {"Ba": {"effective_coordination_number": 5.09, "oxygen_bond_angstrom": 2.695, "share_of_its_oxygens_on_Si": 0.57, "share_of_its_oxygens_on_Hf": 0.38}, "Th": {"effective_coordination_number": 5.45, "oxygen_bond_angstrom": 2.31, "share_of_its_oxygens_on_Si": 0.67, "share_of_its_oxygens_on_Hf": 0.33}}, "Si_O_Si_bridges": 41, "oxygens_on_one_Si": 15, "O_O_bonds": 0}, "structure_from_the_learned_potentials": {"cell_angstrom": [10.5, 10.5, 30.0], "elements": "O Si Si O O O Si O O O O Si O Si Si O Si Si O O O Si Si O O O O O O O O O Si O O O Si Si O O O Si O O O O Si O Si O Si O O O O Si O O Si Si O O Si Si O O Si O Si O O O Hf O O Hf O O Hf O O O Hf Hf Hf O O Hf O O Hf O O Hf O O O Hf O O O O O O Hf Hf O O O O O O O O O O O Hf Hf O O O O O O Hf Hf O O Hf O O Hf Hf Hf O O O O Hf O Hf Hf Hf O Ba O Ba O Ba O Th Ba O Th O O O O O Th Th O O", "tags": "11011110011110101111101110110111100101000000001100000110011111001001000012212211222112212211122211111112211121121222122111212212221122222111122111111111111111111111", "positions_angstrom": [[1.535, 2.443, 9.524], [1.37, 7.728, 9.367], [0.545, 3.571, 8.949], [0.001, 4.449, 10.179], [8.39, 6.351, 9.898], [8.864, 4.923, 11.894], [3.78, 0.308, 11.864], [4.433, 6.752, 5.362], [5.133, 9.379, 5.858], [0.108, 6.765, 9.356], [4.865, 5.526, 9.61], [9.766, 5.871, 10.656], [4.44, 1.473, 12.757], [8.955, 9.348, 6.999], [9.904, 10.421, 13.912], [5.259, 4.156, 5.418], [4.412, 7.078, 15.644], [10.453, 8.526, 11.586], [4.788, 8.722, 15.352], [6.27, 8.613, 9.584], [6.177, 5.187, 12.446], [8.358, 6.497, 8.252], [3.411, 8.892, 14.293], [7.443, 2.975, 12.552], [5.006, 0.109, 10.722], [4.256, 7.725, 7.8], [2.338, 9.755, 14.993], [10.232, 6.944, 11.857], [6.817, 6.023, 8.176], [9.154, 9.562, 15.077], [5.525, 6.0, 15.356], [9.175, 9.123, 10.735], [6.01, 10.139, 9.45], [9.848, 2.943, 7.975], [9.446, 10.3, 8.213], [3.794, 9.388, 12.752], [4.066, 5.213, 5.796], [1.155, 1.589, 10.848], [5.896, 3.523, 7.828], [5.955, 1.586, 5.903], [10.474, 4.151, 5.685], [6.244, 3.152, 6.282], [1.408, 8.662, 8.036], [2.59, 8.597, 5.795], [10.284, 9.016, 6.073], [8.441, 7.936, 7.572], [7.329, 4.369, 11.704], [0.997, 2.505, 12.144], [6.064, 0.06, 6.516], [7.864, 3.404, 6.096], [1.165, 8.214, 6.503], [2.559, 4.74, 5.348], [1.379, 4.453, 7.852], [10.2, 0.938, 10.449], [2.391, 0.569, 11.127], [1.242, 4.994, 6.3], [0.971, 6.608, 6.331], [2.675, 6.774, 9.554], [7.379, 2.197, 16.102], [9.089, 10.457, 9.794], [7.477, 0.444, 9.963], [6.932, 4.044, 10.138], [9.262, 3.897, 6.76], [3.867, 6.323, 8.589], [0.175, 9.36, 12.942], [5.434, 0.229, 8.016], [4.122, 8.143, 6.201], [1.29, 8.688, 10.67], [6.134, 4.733, 8.89], [9.126, 5.378, 7.402], [7.634, 10.082, 6.359], [3.843, 5.244, 7.395], [3.714, 2.227, 18.773], [5.536, 7.672, 22.835], [5.534, 10.395, 22.641], [0.441, 2.38, 19.379], [9.035, 7.671, 22.833], [7.287, 5.185, 24.596], [0.237, 7.56, 19.098], [7.571, 3.879, 20.01], [9.038, 10.395, 22.642], [0.284, 2.744, 24.646], [9.035, 3.892, 24.223], [9.006, 5.121, 20.57], [7.071, 2.125, 19.016], [3.784, 5.186, 24.596], [9.033, 2.421, 22.833], [3.805, 7.478, 19.115], [3.784, 7.994, 24.648], [7.285, 2.744, 24.652], [9.087, 10.243, 20.464], [0.385, 1.048, 21.02], [3.259, 3.288, 17.174], [9.036, 9.141, 24.225], [0.286, 7.994, 24.648], [0.286, 10.436, 24.599], [7.3, 9.119, 20.577], [1.886, 5.001, 20.624], [3.751, 8.872, 20.712], [5.415, 8.776, 18.847], [7.301, 6.317, 21.028], [7.126, 1.107, 20.878], [8.9, 6.33, 18.985], [0.284, 5.186, 24.596], [2.036, 3.891, 24.223], [7.259, 7.742, 19.076], [2.392, 3.28, 19.877], [5.4, 0.93, 18.761], [7.285, 10.434, 24.598], [0.078, 3.846, 20.717], [3.812, 6.013, 20.867], [9.037, 5.145, 22.639], [2.034, 6.101, 19.001], [2.036, 10.394, 22.641], [5.536, 5.146, 22.64], [5.536, 2.421, 22.836], [7.319, 7.847, 17.058], [5.536, 3.892, 24.223], [7.285, 6.557, 23.123], [9.114, 1.423, 19.194], [0.216, 3.743, 17.925], [0.27, 6.379, 20.922], [2.036, 2.42, 22.834], [0.284, 9.067, 20.682], [3.785, 2.745, 24.649], [3.785, 1.305, 23.124], [5.708, 5.012, 20.493], [7.286, 7.993, 24.65], [2.034, 5.145, 22.64], [2.035, 9.141, 24.224], [0.319, 6.887, 17.176], [3.758, 0.962, 20.887], [0.284, 6.556, 23.122], [5.536, 9.142, 24.225], [0.284, 1.306, 23.123], [2.035, 7.672, 22.832], [3.785, 10.435, 24.6], [7.726, 0.921, 17.077], [1.921, 0.966, 18.817], [2.061, 10.101, 20.486], [5.171, 3.324, 19.642], [7.284, 1.306, 23.125], [3.785, 6.557, 23.122], [5.425, 10.166, 20.449], [0.604, 4.46, 14.94], [8.331, 5.503, 16.484], [2.033, 8.683, 18.854], [5.774, 7.519, 11.731], [9.159, 8.936, 18.814], [4.877, 3.778, 14.245], [5.662, 6.282, 18.996], [7.015, 9.582, 15.773], [0.752, 10.05, 16.744], [6.741, 9.458, 13.51], [1.65, 5.048, 16.815], [6.75, 3.212, 17.219], [6.434, 1.49, 14.944], [8.915, 0.824, 12.985], [0.234, 1.105, 14.638], [3.302, 7.216, 14.358], [6.749, 0.876, 12.507], [9.988, 3.091, 13.606], [8.493, 3.083, 15.348], [3.611, 6.921, 17.046]]}, "structure_after_r2SCAN": {"cell_angstrom": [10.5, 10.5, 30.0], "elements": "O Si Si O O O Si O O O O Si O Si Si O Si Si O O O Si Si O O O O O O O O O Si O O O Si Si O O O Si O O O O Si O Si O Si O O O O Si O O Si Si O O Si Si O O Si O Si O O O Hf O O Hf O O Hf O O O Hf Hf Hf O O Hf O O Hf O O Hf O O O Hf O O O O O O Hf Hf O O O O O O O O O O O Hf Hf O O O O O O Hf Hf O O Hf O O Hf Hf Hf O O O O Hf O Hf Hf Hf O Ba O Ba O Ba O Th Ba O Th O O O O O Th Th O O", "tags": "11011110011110101111101110110111100101000000001100000110011111001001000012212211222112212211122211111112211121121222122111212212221122222111122111111111111111111111", "positions_angstrom": [[1.556, 2.455, 9.504], [1.37, 7.72, 9.358], [0.545, 3.571, 8.949], [-0.017, 4.446, 10.184], [8.386, 6.373, 9.897], [8.837, 4.975, 11.883], [3.756, 0.257, 11.763], [4.433, 6.752, 5.362], [5.133, 9.379, 5.858], [0.104, 6.76, 9.352], [4.865, 5.524, 9.61], [9.764, 5.887, 10.65], [4.376, 1.426, 12.67], [8.955, 9.348, 6.999], [9.854, 10.476, 13.828], [5.259, 4.156, 5.418], [4.336, 7.061, 15.53], [10.458, 8.534, 11.57], [4.784, 8.658, 15.171], [6.342, 8.618, 9.534], [6.136, 5.184, 12.432], [8.358, 6.497, 8.252], [3.403, 8.863, 14.139], [7.489, 3.009, 12.517], [4.998, 0.082, 10.646], [4.256, 7.725, 7.8], [2.43, 9.835, 14.843], [10.229, 6.958, 11.853], [6.817, 6.023, 8.176], [9.08, 9.652, 15.003], [5.395, 5.924, 15.296], [9.191, 9.138, 10.71], [6.04, 10.134, 9.414], [9.848, 2.943, 7.975], [9.446, 10.3, 8.213], [3.78, 9.307, 12.592], [4.066, 5.213, 5.796], [1.165, 1.591, 10.815], [5.896, 3.523, 7.828], [5.955, 1.586, 5.903], [10.474, 4.151, 5.685], [6.244, 3.152, 6.282], [1.408, 8.662, 8.036], [2.59, 8.597, 5.795], [10.284, 9.016, 6.073], [8.441, 7.936, 7.572], [7.31, 4.401, 11.694], [1.045, 2.502, 12.116], [6.064, 0.06, 6.516], [7.864, 3.404, 6.096], [1.165, 8.214, 6.503], [2.559, 4.74, 5.348], [1.379, 4.453, 7.852], [10.19, 0.979, 10.423], [2.369, 0.524, 11.034], [1.242, 4.994, 6.3], [0.971, 6.608, 6.331], [2.666, 6.756, 9.543], [7.256, 2.298, 15.95], [9.094, 10.476, 9.784], [7.483, 0.465, 9.927], [6.934, 4.043, 10.132], [9.262, 3.897, 6.76], [3.867, 6.323, 8.589], [0.156, 9.383, 12.921], [5.434, 0.229, 8.016], [4.122, 8.143, 6.201], [1.301, 8.672, 10.667], [6.134, 4.733, 8.89], [9.126, 5.378, 7.402], [7.634, 10.082, 6.359], [3.843, 5.244, 7.395], [3.477, 2.349, 18.543], [5.293, 7.794, 22.62], [5.292, 10.517, 22.426], [0.211, 2.514, 19.144], [8.792, 7.793, 22.618], [7.044, 5.307, 24.381], [-0.005, 7.69, 18.906], [7.326, 4.013, 19.808], [8.795, 10.517, 22.427], [0.042, 2.866, 24.431], [8.793, 4.014, 24.008], [8.779, 5.229, 20.356], [6.818, 2.262, 18.811], [3.542, 5.308, 24.382], [8.791, 2.543, 22.618], [3.586, 7.6, 18.963], [3.542, 8.116, 24.433], [7.042, 2.866, 24.437], [8.858, 10.382, 20.243], [0.167, 1.176, 20.806], [3.064, 3.382, 16.928], [8.794, 9.263, 24.01], [0.043, 8.116, 24.433], [0.044, 10.558, 24.384], [7.073, 9.257, 20.384], [1.643, 5.116, 20.41], [3.534, 9.005, 20.543], [5.198, 8.891, 18.668], [7.076, 6.444, 20.813], [6.875, 1.244, 20.671], [8.698, 6.444, 18.78], [0.042, 5.308, 24.382], [1.793, 4.013, 24.008], [7.029, 7.84, 18.907], [2.17, 3.412, 19.649], [5.151, 1.048, 18.554], [7.042, 10.556, 24.384], [-0.152, 3.957, 20.514], [3.574, 6.136, 20.673], [8.794, 5.267, 22.424], [1.805, 6.237, 18.807], [1.794, 10.516, 22.427], [5.293, 5.268, 22.425], [5.293, 2.543, 22.621], [7.107, 7.889, 16.89], [5.293, 4.014, 24.008], [7.042, 6.679, 22.908], [8.88, 1.593, 19.032], [0.01, 3.94, 17.758], [0.03, 6.498, 20.72], [1.793, 2.542, 22.619], [0.055, 9.198, 20.476], [3.543, 2.867, 24.434], [3.542, 1.427, 22.91], [5.481, 5.121, 20.283], [7.043, 8.115, 24.435], [1.792, 5.267, 22.425], [1.793, 9.263, 24.009], [0.145, 7.08, 16.975], [3.518, 1.096, 20.69], [0.042, 6.678, 22.907], [5.294, 9.264, 24.01], [0.041, 1.428, 22.908], [1.792, 7.794, 22.617], [3.543, 10.557, 24.385], [7.507, 1.042, 16.975], [1.694, 1.089, 18.598], [1.834, 10.24, 20.281], [4.943, 3.447, 19.405], [7.042, 1.428, 22.91], [3.542, 6.679, 22.907], [5.198, 10.295, 20.242], [0.457, 4.606, 14.797], [8.184, 5.596, 16.244], [1.834, 8.803, 18.693], [5.848, 7.533, 11.666], [8.916, 9.067, 18.622], [4.642, 3.726, 14.16], [5.429, 6.394, 18.816], [6.928, 9.677, 15.654], [0.772, 10.027, 16.542], [6.702, 9.542, 13.412], [1.477, 5.224, 16.622], [6.566, 3.348, 16.996], [6.339, 1.586, 14.784], [8.883, 0.854, 12.88], [0.206, 1.151, 14.537], [3.209, 7.197, 14.253], [6.706, 0.946, 12.4], [9.93, 3.119, 13.486], [8.463, 3.096, 15.264], [3.466, 7.014, 16.9]]}, "run_times": ["melt and quench of 2 cells with the learned potential PET-MAD, 64 runs (164 atoms): 2,105 to 6,146 s each on 4 vCPUs (AMD EPYC, Intel Xeon).", "r²SCAN relaxation, 128 runs (164 atoms): 163 to 2,644 s each on 16 vCPUs (AMD EPYC, Intel Xeon).", "HSE06 single point, 4 runs (164 atoms): 470 to 730 s each on 16 vCPUs (AMD EPYC, Intel Xeon)."]}